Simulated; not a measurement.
{"formula": "C13H6F5NO2", "space_group": "P-1", "property": "Bader charges", "method": {"name": "r²SCAN+rVV10, with Bader's analysis of the density", "program": "our DFT code", "known_error": "In our tests on over 100 crystals, our DFT code's and VASP's mean charges of an element differed by 0.01 e in the median, and by about 0.3 e at most, in perchlorates, where our DFT code's match a calculation with all the electrons."}, "notes": ["Sites are numbered by element in the order of the structure's list, and are given only where an element's atoms differ by 0.05 e or more.", "A Bader charge is not an oxidation state: in a salt it's usually smaller, and in an alloy it also counts how the atoms share the space.", "Our own script averages the atoms' charges, and gives any maximum of the density on a bond between two like atoms of a non-metal or metalloid to those atoms.", "The remaining notes are on the crystal's structure and ground state.", "In a crystal of molecules, the gap in r²SCAN+rVV10 was typically 35 to 45% narrower than by G₀W₀ in our tests."], "caution": "The crystal's structure or ground state is in some doubt; see the notes after the results.", "structure": {"cell": {"a": 5.944, "b": 11.299, "c": 9.37, "alpha": 107.62, "beta": 100.13, "gamma": 110.5}, "sites": [["C", "2i", -0.0034, 0.2883, 0.2345], ["C", "2i", 0.0494, 0.832, 0.1748], ["C", "2i", 0.0791, 0.8804, 0.6541], ["C", "2i", 0.0917, 0.7604, 0.2663], ["C", "2i", 0.1111, 0.3415, 0.7259], ["C", "2i", 0.1725, 0.8206, 0.7434], ["C", "2i", 0.1956, 0.1977, 0.9038], ["C", "2i", 0.1775, 0.1627, 0.4125], ["C", "2i", 0.257, 0.3345, 0.3008], ["C", "2i", 0.3626, 0.3758, 0.8048], ["C", "2i", 0.3458, 0.2709, 0.3895], ["C", "2i", 0.4024, 0.3002, 0.8954], ["C", "2i", 0.4103, 0.5177, 0.1997], ["H", "2i", 0.0749, 0.6652, 0.8355], ["H", "2i", 0.2473, 0.6003, 0.0451], ["H", "2i", 0.2432, 0.1128, 0.481], ["H", "2i", 0.3746, 0.8589, 0.7965], ["H", "2i", 0.3772, 0.5375, 0.6654], ["H", "2i", 0.4521, 0.6941, 0.5594], ["O", "2i", 0.1952, 0.4993, 0.1276], ["O", "2i", 0.3684, 0.6765, 0.0234], ["N", "2i", 0.4422, 0.4418, 0.2818], ["F", "2i", 0.0546, 0.4062, 0.6353], ["F", "2i", 0.244, 0.9848, 0.6303], ["F", "2i", 0.2434, 0.928, 0.1639], ["F", "2i", 0.2361, 0.1269, 0.9884], ["F", "2i", 0.3274, 0.7904, 0.3458]], "relaxed_in": "r²SCAN+rVV10", "starting_structure": "a measured one from the Crystallography Open Database"}, "values": {"mean_charges_e": {"C": 0.43, "H": 0.26, "O": -1.21, "N": -1.33, "F": -0.67}, "charges_of_unlike_sites_e": {"C1": 0.0, "C2": 0.66, "C3": 0.46, "C4": 0.65, "C5": 0.56, "C6": 0.02, "C7": 0.63, "C8": 0.01, "C9": 0.36, "C10": 0.03, "C11": -0.01, "C12": 0.71, "C13": 1.49, "H1": 0.14, "H2": 0.65, "H3": 0.11, "H4": 0.1, "H5": 0.47, "H6": 0.06}, "mean_basin_volumes_Å3": {"C": 8.9, "H": 4.7, "O": 14.8, "N": 13.2, "F": 15.2}}, "ground_state": {"method": "r²SCAN+rVV10", "program": "our DFT code", "energy_above_hull_meV_per_atom": 308, "magnetic_order": "none"}, "notes_on_the_results": {"notes": ["The remaining notes are on the crystal's structure and ground state.", "The crystal's relaxation moved far from the starting structure.", "Its volume ends 8% smaller and its cell's c ends 15% shorter than in the measured structure from which it began. The calculation leaves out thermal and zero-point expansion."]}, "run_times": {"this_property": ["Our DFT code, r²SCAN+rVV10 single point with Bader charges (54 atoms, 72 k-points): 31 s on 16 vCPUs (AMD EPYC)."]}}